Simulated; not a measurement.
{"formula": "ErNi2P2", "space_group": "I4/mmm", "property": "phonon-limited electrical resistivity", "method": {"name": "Harmonic phonons and their coupling to the electrons by linear response in r²SCAN, without spin–orbit coupling, and then the Boltzmann equation, whose result our own script scales to the converged plasma energy", "program": "our DFT code", "known_error": "In our tests it gave 0.35 to 1.6 times the measured resistivities of 37 compounds, and typically 0.85 times, but no crystal in those tests has 4f moments."}, "notes": ["The mesh of phonons stands for a supercell 12 Å wide. The electrons' smearing of 0.4 eV, with which the phonons were calculated, can hide a weak charge-density wave. For the sums over the Fermi surface, the phonons and their coupling were interpolated onto a much denser mesh.", "The resistivity that is given without an axis is the inverse of the conductivity's mean over directions, the mean free path is a mean too, and the plasma energy a root mean square.", "The 4f moments of Er, which would scatter the carriers too, are left out.", "In our tests on 20 superconductors, λ in r²SCAN was typically 1.5 times the value inferred from experiment.", "The remaining notes are on the crystal's structure and ground state.", "Er is calculated as trivalent, with its 4f electrons held in the core, so their moment and levels are left out. Its PAW file is pslibrary's, regenerated with an added f projector that was set by agreement with VASP."], "values": {"resistivity_300K_microohm_cm": 17, "resistivity_by_axis_300K_microohm_cm": {"a": 20, "c": 13}, "resistivity_rise_300K_percent_per_K": 0.38, "resistivity_77K_microohm_cm": 2.3, "resistivity_of_8nm_wire_along_best_of_three_axes_300K_microohm_cm": 26, "current_weighted_mean_free_path_300K_nm": 9.9, "drude_lifetime_300K_fs": 15, "electronic_thermal_conductivity_by_wiedemann_franz_300K_W_per_m_K": 42, "plasma_energy_eV": 4.3, "plasma_energy_by_axis_eV": {"a": 4.1, "c": 4.7}, "root_mean_square_fermi_speed_1e6_m_per_s": 0.56, "states_of_both_spins_at_fermi_level_per_eV_per_atom": 0.31, "electron_phonon_coupling_lambda": 0.28, "transport_electron_phonon_coupling": 0.31, "phonon_energy_below_which_half_of_the_transport_coupling_lies_meV": 19, "phonon_energy_below_which_half_of_the_resistivity_at_77K_lies_meV": 17}, "structure": {"cell": {"a": 3.838, "c": 9.266}, "sites": [["Er", "2a", 0, 0, 0], ["Ni", "4d", 0, 0.5, 0.25], ["P", "4e", 0, 0, 0.3769]], "relaxed_in": "r²SCAN", "starting_structure": "a calculated one from the Materials Project"}, "ground_state": {"method": "r²SCAN", "program": "our DFT code", "energy_above_hull_meV_per_atom": 0, "magnetic_order_without_4f_moments": "none"}, "notes_on_the_results": {"notes": ["In μΩ cm, the resistivity is 1207 times the transport coupling, λ_tr, over the square of the plasma energy in eV, times 0.93 for how fully 300 K excites the phonons, and times 0.90 for the rest: the current favours the states that scatter least, and the bands change within kT of the Fermi level. The rise with temperature and the value at 77 K are by Ziman's formula, which at 77 K lay 10 to 80% above the full Boltzmann equation in our tests.", "The wire is a square one along c, the best of three directions at right angles, whose walls scatter every electron diffusely. Wires in other directions may differ: in our two tests on cubic metals, they gave up to 7% more in NiAl, and about twice as much in ReO₃.", "The mean free path isn't scaled to the converged plasma energy, and its convergence with the mesh for the Fermi surface wasn't checked. With an eighth of the points on the mesh for the Fermi surface, the resistivity comes out within 1%, and the wire's differs by 1%. The density of states on the mesh for the Fermi surface is 3% above the converged one, so λ is probably about as much too high. The figure that is given for the states at the Fermi level is the converged one, and not the mesh's. The phonons' own mesh wasn't refined. The phonons were calculated directly at none of the wavevectors that would double the primitive cell, so an instability there could be missed."]}, "run_times": {"this_property": ["Our DFT code, r²SCAN single point, 2 runs (5 atoms): 6 s (147 k-points) and 14 s (1,600 k-points) on 4 vCPUs (AMD EPYC).", "Our DFT code, r²SCAN relaxation (5 atoms, 576 k-points, 4 steps): 11 s on 4 vCPUs (AMD EPYC).", "Our DFT code, r²SCAN DFPT electron–phonon coupling with its ground state, Boltzmann resistivity and Eliashberg equations (5 atoms, 9×9×9 k-mesh, 3×3×3 q-mesh, 22×22×22 fine k- and q-mesh): 17 min on 60 vCPUs (Intel Xeon).", "Together these used 17 vCPU-hours."]}}